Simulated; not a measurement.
{"material": "GaN with Li on 2.08% of the cation sites and Hf on 4.17% of the cation sites, stress-free", "series": ["GaN with 1 Li on cation sites and 2 X on cation sites, in a cell of 48 formula units, stress-free: the element X changes", "GaN with n Li on cation sites and 2n Hf on cation sites, in a cell of 48 formula units, stress-free: the number n changes"], "method": "Plane-wave PAW DFT in our DFT code, with static nuclei, in a neutral periodic cell of 48 formula units, Ga45Hf2LiN48. Structures were searched with the learned potential PET-MAD, which also proposed the steps, and relaxed on r²SCAN+rVV10's forces at the k-point (¼, ¼, ¼). Values in r²SCAN, PBEsol and LDA are each relaxed again in that functional, on its own lattice, and HSE06's are single points on the r²SCAN+rVV10 structures. Energies, gaps and charges are taken on four k-points that include Γ, after a search for lower electronic states, which also tries spin in the main method, and in the others if the gap is narrow. A gap is between the last filled and the first empty level there, a defect's included. The smooth cutoff is centred at 570 eV, or 510 eV in HSE06. The cell's size and c/a are free, and it keeps its hexagonal shape. The cations are in one fixed quasi-random arrangement. Coordinations are Hoppe's effective ones, with their weighted bond lengths. The dopants' and vacancies' sites aren't searched again in the reversed state, so it can differ in energy. Uniform reversal is a climbing elastic band on which the columns of atoms along c are held in step. The atoms are otherwise free. A barrier is its top over the starting state. That top wasn't tested for a second unstable direction, so a lower way may lie beside it. The polarisation is half the charge that a reversal moves along c, by Berry phases. Those phases, and the images' and the reversed state's energies, are at (¼, ¼, ¼). The steepest slope is the field along c at which the band's own path would run downhill throughout. Nothing is relaxed in a field, so it only estimates the intrinsic coercive field. Real films switch by nuclei and moving walls, at lower fields. The free path holds no atoms, and its barrier depends on the cell's size. It was searched with PET-MAD, on which its way between the saddles rests. The other methods have only the saddle that is highest in the main one.", "known_errors": ["The checks against measurements give mean differences, for r²SCAN+rVV10 unless another method is named. Our marks were set beforehand. A value's is in brackets, and changes between compositions or stresses have to be within 50% of their size, with 80% going the right way.", "The polarisation, against the remanent one of AlScN, AlBN, AlYN, AlGdN, GaScN and ZnMgO films: 7% off on 15 values (mark 10%); the changes are 37% off; 6 of 6 go the right way. This met our marks.", "The steepest slope of a uniform reversal's energy against its polarisation, in stress-free cells, against alloy films' coercive fields: 4.0 times as large on 9 values (mark 50%). This missed our marks. In clamped AlScN it's 6 times. Films switch by nuclei and moving walls.", "That slope's relative changes, against those of coercive fields: the changes are 39% off; 12 of 14 go the right way. This met our marks.", "Barriers have no measured values. Other dopants weren't checked, nor the effects of vacancies.", "VASP's r²SCAN+rVV10 differs by 1% on 6 barriers (of 228 meV per formula unit on average).", "In undoped crystals, on 24 barriers (of 409 meV per formula unit on average), the differences from the RPA are 3% for r²SCAN+rVV10, 4% for r²SCAN, 8% for PBEsol, 4% for LDA and 2% for HSE06.", "The free path is searched twice, the second time harder, and the lower sound one is kept. ", "Our DFT code warns that the Berry phases' mesh is coarse, but 2×2×4 k-points changed 7 polarisations by 0.2% at most.", "Another quasi-random arrangement of the dopants changed 12 uniform barriers by 4% on average, and 19 meV per formula unit at most."], "starting_state": {"r²SCAN+rVV10": {"a_A": 3.195, "c_A": 5.182, "c_over_a": 1.622, "mean_u": 0.3778, "least_and_most_buckling_of_a_column_A": [0.57, 0.66], "volume_per_cation_site_A3": 22.91, "by_element": {"Ga": {"coordination": 4.0, "bond_A": 1.946, "bader_charge_e": 1.66}, "Hf": {"coordination": 4.0, "bond_A": 2.035, "bader_charge_e": 2.34}, "Li": {"coordination": 4.0, "bond_A": 2.026, "bader_charge_e": 0.87}, "N": {"coordination": 4.0, "bond_A": 1.951, "bader_charge_e": -1.68}}}, "gap_eV": {"r²SCAN+rVV10": 1.91, "HSE06": 2.81}}, "uniform_reversal": {"by the layered hexagonal structure": {"motion": "Each buckled layer flattens, and buckles the other way.", "barrier_meV_per_formula_unit": {"r²SCAN+rVV10": 414.1, "r²SCAN": 420.3, "PBEsol": 393.4, "LDA": 408.4, "HSE06": 414.3}, "polarisation_uC_per_cm2": {"r²SCAN+rVV10": 131.7, "r²SCAN": 131.1, "PBEsol": 131.4, "LDA": 134.1}, "steepest_slope_as_a_field_there_and_back_MV_per_cm": {"r²SCAN+rVV10": [34.9, 34.9], "r²SCAN": [34.1, 34.0], "PBEsol": [33.6, 33.6], "LDA": [35.1, 35.0]}, "reversed_state's_energy_meV_per_formula_unit": {"r²SCAN+rVV10": -1.1, "r²SCAN": -1.1, "PBEsol": -1.0, "LDA": -1.1}, "r²SCAN+rVV10": {"anions'_mean_travel_against_the_cations_A": 1.267, "effective_charge_of_an_anion_over_that_travel_e": -2.97, "images": {"charge_switched_uC_per_cm2": [0.0, 6.9, 18.3, 36.7, 63.1, 95.7, 131.4, 167.4, 200.0, 226.8, 245.2, 256.6, 263.5], "energy_meV_per_formula_unit": [0.0, 21.1, 78.0, 164.5, 274.7, 374.4, 414.6, 374.0, 274.2, 163.4, 76.6, 19.8, -1.1], "largest_force_left_eV_per_A": 0.07}}, "top": {"r²SCAN+rVV10": {"a_A": 3.32, "c_A": 4.698, "c_over_a": 1.415, "mean_u": 0.4999, "least_and_most_buckling_of_a_column_A": [0.0, 0.0], "volume_per_cation_site_A3": 22.42, "by_element": {"Ga": {"coordination": 3.5, "bond_A": 1.942, "bader_charge_e": 1.7}, "Hf": {"coordination": 4.4, "bond_A": 2.072, "bader_charge_e": 2.38}, "Li": {"coordination": 3.4, "bond_A": 2.016, "bader_charge_e": 0.88}, "N": {"coordination": 3.6, "bond_A": 1.948, "bader_charge_e": -1.71}}}, "gap_eV": {"r²SCAN+rVV10": 1.79, "HSE06": 2.62}}}}, "lowest_free_path_found": {"search": "PET-MAD relaxed 10 paths, towards 1 reversed state. The one that was kept, by its r²SCAN+rVV10 top, began as the route by the layered hexagonal structure, taken by single columns. It has 20 high summits in PET-MAD, of which r²SCAN+rVV10 refined 1.", "barrier_meV_per_formula_unit": {"r²SCAN+rVV10": 111.0, "r²SCAN": 105.0, "PBEsol": 104.0, "LDA": 111.3, "HSE06": 101.2}, "r²SCAN+rVV10": {"barrier_eV_per_cell": 5.33, "barrier_over_the_lowest_uniform_one": 0.27, "columns_at_the_top": {"under a fifth of the way": 9, "on their way": 1, "over four fifths of the way": 14}}, "top": {"r²SCAN+rVV10": {"a_A": 3.209, "c_A": 5.261, "c_over_a": 1.639, "mean_u": 0.5248, "least_and_most_buckling_of_a_column_A": [-0.68, 0.7], "volume_per_cation_site_A3": 23.46, "by_element": {"Ga": {"coordination": 3.9, "bond_A": 1.942, "bader_charge_e": 1.67}, "Hf": {"coordination": 4.0, "bond_A": 2.035, "bader_charge_e": 2.35}, "Li": {"coordination": 3.8, "bond_A": 2.021, "bader_charge_e": 0.87}, "N": {"coordination": 3.9, "bond_A": 1.947, "bader_charge_e": -1.68}}}, "gap_eV": {"r²SCAN+rVV10": 1.93, "HSE06": 2.81}}}, "changes": {"from": "GaN, stress-free", "the barrier to uniform reversal by the layered hexagonal structure, in meV per formula unit": {"r²SCAN+rVV10": -76.1, "r²SCAN": -75.1, "PBEsol": -74.7, "LDA": -78.6, "HSE06": -75.4, "methods_agree_on_the_sign": "yes"}, "the barrier on the lowest free path found, in meV per formula unit": {"r²SCAN+rVV10": -15.2, "r²SCAN": -15.0, "PBEsol": -14.5, "LDA": -15.3, "HSE06": -15.2, "methods_agree_on_the_sign": "yes"}, "the polarisation that reverses by the layered hexagonal structure, in μC/cm²": {"r²SCAN+rVV10": -2.5, "r²SCAN": -2.4, "PBEsol": -2.3, "LDA": -2.5, "methods_agree_on_the_sign": "yes"}}, "r²SCAN+rVV10_structure_at_the_top_by_the_layered_hexagonal_structure": {"cell_A": [[9.959, 0.0, 0.0], [0.0, 11.5, 0.0], [0.0, 0.0, 9.396]], "fractional_positions": {"Ga": "0.9981 0.0011 0.9689; 0.1650 0.2516 0.9667; 0.0016 0.1668 0.2195; 0.1651 0.4174 0.2185; 0.9963 0.9995 0.4702; 0.1651 0.2546 0.4725; 0.0001 0.1673 0.7196; 0.1639 0.4203 0.7205; 0.9985 0.5008 0.9701; 0.1657 0.7475 0.9699; 0.9998 0.6668 0.2181; 0.1637 0.9150 0.2122; 0.9975 0.5005 0.4690; 0.1625 0.7455 0.4689; 0.9955 0.6682 0.7208; 0.1626 0.9147 0.7268; 0.3338 0.9984 0.9693; 0.5019 0.2490 0.9752; 0.3303 0.1682 0.2126; 0.4990 0.4150 0.2190; 0.5023 0.2521 0.4635; 0.3325 0.1653 0.7270; 0.3315 0.5021 0.9757; 0.5040 0.7460 0.9905; 0.3318 0.6692 0.2195; 0.5007 0.9167 0.2121; 0.3314 0.5026 0.4633; 0.5069 0.7448 0.4473; 0.3339 0.6732 0.7190; 0.5033 0.9111 0.7272; 0.6685 0.9997 0.9714; 0.8335 0.2510 0.9686; 0.6685 0.1655 0.2193; 0.8351 0.4128 0.2189; 0.6703 0.9983 0.4677; 0.8336 0.2501 0.4705; 0.6694 0.1617 0.7197; 0.8342 0.4181 0.7199; 0.6689 0.5049 0.9950; 0.8298 0.7483 0.9907; 0.8357 0.9176 0.2180; 0.6699 0.5045 0.4440; 0.8301 0.7484 0.4481; 0.6701 0.6703 0.7196; 0.8345 0.9130 0.7210", "Hf": "0.3336 0.9988 0.4703; 0.5030 0.4191 0.7199", "Li": "0.6675 0.6671 0.2192", "N": "0.0024 0.0026 0.2174; 0.1662 0.2513 0.2177; 0.0016 0.1667 0.4736; 0.1653 0.4192 0.4698; 0.9993 0.0008 0.7215; 0.1683 0.2519 0.7213; 0.9999 0.1677 0.9654; 0.1667 0.4175 0.9691; 0.9998 0.4995 0.2176; 0.1654 0.7503 0.2174; 0.9974 0.6647 0.4682; 0.1578 0.9113 0.4698; 0.9989 0.5008 0.7212; 0.1645 0.7502 0.7213; 0.9988 0.6666 0.9706; 0.1673 0.9170 0.9692; 0.3311 0.0016 0.2276; 0.4985 0.2483 0.2177; 0.3333 0.1756 0.4704; 0.5009 0.4188 0.4760; 0.3329 0.9977 0.7121; 0.5016 0.2412 0.7209; 0.3330 0.1652 0.9689; 0.4995 0.4170 0.9629; 0.3337 0.4991 0.2204; 0.4951 0.7531 0.2181; 0.3332 0.6682 0.4647; 0.5083 0.9117 0.4679; 0.3260 0.5075 0.7183; 0.4994 0.7496 0.7198; 0.3334 0.6668 0.9737; 0.4994 0.9168 0.9716; 0.6665 0.0003 0.2174; 0.8354 0.2465 0.2211; 0.6661 0.1658 0.4683; 0.8329 0.4158 0.4663; 0.6681 0.9970 0.7215; 0.8327 0.2503 0.7178; 0.6675 0.1668 0.9706; 0.8326 0.4164 0.9725; 0.6658 0.4913 0.2187; 0.8388 0.7533 0.2196; 0.6686 0.6650 0.4828; 0.8337 0.9164 0.4654; 0.6750 0.5031 0.7199; 0.8356 0.7522 0.7190; 0.6672 0.6663 0.9556; 0.8337 0.9165 0.9735"}}, "run_times": ["one route's r²SCAN+rVV10 relaxations and elastic bands in our DFT code, with starts and steps from PET-MAD (96 atoms): 726 s on 8 vCPUs (AMD EPYC 9755).", "a search for paths with PET-MAD, and its r²SCAN+rVV10 saddles in our DFT code, 2 runs (96 atoms): 2,619 to 4,655 s each on 16 vCPUs (AMD EPYC 9755, Intel Xeon 6975P-C).", "r²SCAN+rVV10 single points in our DFT code, with a search for lower electronic states and Bader charges (96 atoms): 1,130 s on 8 vCPUs (AMD EPYC 9755).", "the phases, bands and saddle relaxed again in r²SCAN, in our DFT code, with steps from PET-MAD (96 atoms): 614 s on 8 vCPUs (AMD EPYC 9755).", "r²SCAN single points in our DFT code, with a search for lower electronic states (96 atoms): 400 s on 8 vCPUs (AMD EPYC 9755).", "the phases, bands and saddle relaxed again in PBEsol, in our DFT code, with steps from PET-MAD (96 atoms): 364 s on 8 vCPUs (AMD EPYC 9755).", "PBEsol single points in our DFT code, with a search for lower electronic states (96 atoms): 201 s on 8 vCPUs (AMD EPYC 9755).", "the phases, bands and saddle relaxed again in LDA, in our DFT code, with steps from PET-MAD (96 atoms): 432 s on 8 vCPUs (AMD EPYC 9755).", "LDA single points in our DFT code, with a search for lower electronic states (96 atoms): 214 s on 8 vCPUs (AMD EPYC 9755).", "HSE06 single points in our DFT code, with a search for lower electronic states (96 atoms): 62 s on one H100.", "r²SCAN+rVV10 single points in our DFT code, with a search for lower electronic states and Berry phases (96 atoms): 794 s on 8 vCPUs (AMD EPYC 9755).", "r²SCAN single points in our DFT code, with a search for lower electronic states and Berry phases (96 atoms): 558 s on 8 vCPUs (AMD EPYC 9755).", "PBEsol single points in our DFT code, with a search for lower electronic states and Berry phases (96 atoms): 148 s on 8 vCPUs (AMD EPYC 9755).", "LDA single points in our DFT code, with a search for lower electronic states and Berry phases (96 atoms): 207 s on 8 vCPUs (AMD EPYC 9755)."]}